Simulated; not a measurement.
{"formula": "Zr(SeO3)2", "space_group": "P-3m1", "property": "band gap", "method": {"name": "HSE06, without phonons or spin–orbit coupling, but for the values that name the coupling", "program": "dft"}, "structure": {"cell": {"a": 5.553, "c": 5.243}, "sites": [["Zr", "1a", 0, 0, 0], ["Se", "2d", "1/3", "2/3", 0.3681], ["O", "6i", 0.176, 0.824, 0.2264]], "relaxed_in": "r²SCAN+rVV10", "starting_structure": "a calculated one from the Alexandria database"}, "values": {"band_gap_eV": 5.41, "gap_type": "indirect", "valence_top_at": "A", "conduction_bottom_at": "Γ", "least_direct_gap_eV": 5.57, "least_direct_gap_at": "Γ", "band_gap_with_spin_orbit_eV": 5.34}, "ground_state": {"method": "r²SCAN+rVV10", "program": "dft", "energy_above_hull_meV_per_atom": 42, "band_gap_eV": 4.43, "magnetic_order": "none"}, "notes_on_the_results": {"notes": ["The gap with spin–orbit coupling is HSE06's, less the 0.07 eV that the coupling takes from the gap in r²SCAN on this structure.", "The remaining notes are on the crystal's structure and ground state.", "The crystal lies 42 meV per atom above another structure of this formula, one built by analogy with a form of TiSe₂O₆, in space group P2_1/c."], "on_the_method": {"known_error": "In our tests on crystals other than halides to which it gave 4 to 6 eV, HSE06 missed 14 measured band gaps by 0.4 eV on average, nearly always too narrow, and 28 edges of absorption by as much, either way."}}, "run_times": {"this_property": ["HSE06 single point with band energies (9 atoms, 48 k-points, bands at 3 k-points): 13 s on 16 vCPUs (AMD EPYC).", "r²SCAN single point, 2 runs (9 atoms): 6 s (80 k-points) and 8 s (336 k-points) on 4 vCPUs (AMD EPYC).", "r²SCAN single point with band energies, 2 runs (9 atoms, 80 k-points): 6 s (bands at 6 k-points) and 11 s (bands at 75 k-points) on 4 vCPUs (AMD EPYC).", "r²SCAN+SOC single point with band energies (9 atoms, 80 k-points, with a search for the band edges over many further k-points): 10 s on 16 vCPUs (AMD EPYC).", "Together these used 8.2 vCPU-minutes.", "Of these, the runs added for a study of the band edges with spin–orbit coupling (methods run: r²SCAN, r²SCAN+SOC) used 4.7 vCPU-minutes.", "A calculation may also rest on runs that weren't added for it."]}}